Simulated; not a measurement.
{"formula": "Ti7Zn3", "space_group": "C2/m", "property": "altermagnetism and spin splitting", "method": {"name": "r²SCAN", "program": "dft", "known_error": "Its classing of a given order agreed with a second analysis for all 137 antiferromagnets in our tests, so it is as sure as the calculated order and structure."}, "notes": ["The remaining notes are on the crystal's structure and ground state.", "r²SCAN can give a metal moments that are too large, or that the real one lacks, and can choose the wrong order."], "structure": {"cell": {"a": 14.331, "b": 4.004, "c": 5.666, "beta": 98.29}, "sites": [["Ti", "2a", 0, 0, 0], ["Ti", "4i", 0.2008, 0, 0.5859], ["Ti", "4i", 0.3985, 0, 0.2141], ["Ti", "4i", 0.4035, 0, 0.7154], ["Zn", "2c", 0, 0, 0.5], ["Zn", "4i", 0.2016, 0, 0.0881]], "relaxed_in": "r²SCAN", "starting_structure": "a calculated one from the Alexandria database"}, "values": {"is_altermagnet": false, "largest_spin_moment_within_a_sphere_μB": 0.71}, "ground_state": {"method": "r²SCAN", "program": "dft", "energy_above_hull_meV_per_atom": 38, "magnetic_order": "antiferromagnetic"}, "notes_on_the_results": {"notes": ["In the calculated order, spins are parallel out to 2.79 Å, and opposed in all of the Ti1–Ti4 pairs at 2.81 Å and in none of the Ti3–Ti4 pairs at 2.81 Å. An element's sites are numbered as they come in the structure. The real crystal's pattern can be another.", "It isn't an altermagnet, since a translation takes one spin's atoms to the other's, which makes the two spins' bands the same at every k-point. None of the orders that were searched is one."]}}